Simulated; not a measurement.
{"formula": "BaLa(BO3)2", "space_group": "C2/c", "property": "orbital make-up of the electronic states", "method": {"name": "r²SCAN, with Löwdin's projections of the states", "program": "our DFT code", "known_error": "In our tests on 61 crystals, our DFT code and VASP agreed within 0.05 eV on a centre and 1 point on a share nine times in ten, but another choice of orbitals often changes a share by 10 to 60% of itself, and typically moves a centre by 0.1 eV, or by 0.3 for an early metal's d and 0.7 for a metal's p."}, "notes": ["Our DFT code projects the states on free atoms' orbitals, made orthogonal by Löwdin's method, and our own script averages over energy, so counts and shares are approximate.", "A shell's centre is the mean energy of the middle 80% of its filled states, over all its element's atoms, and its marks are the means around their 10% and 90% points. Its count includes its share of the bonds, so a formally empty shell has one too.", "What a shell has below the lowest energy that is counted, as in the 2s bands of N, O and F, is left out, so its count can be short.", "Energies are from the Fermi level, and states are counted down to −12 eV, or −17 for Ba 5p. A shell may have gaps between its marks, so its centre is a mean and needn't be a level. Weight in a distant band can pull a mark far out, and the centre too.", "Densities of states are of both spins, and are converged to about 5%, except beside narrow peaks and in dips. Those at the Fermi level are averaged over about 0.1 eV, so beside a steep edge they take in its tail.", "The rest of the states lies in shells that aren't named, such as most elements' outer s, or in no orbital, as between the atoms. Most metals' empty p shells aren't projected on, so their neighbours' counts and shares take in part of that weight.", "The empty d shell of Ba is projected on for the shares, and not for the counts.", "The d shells of Ba and La are wide enough to take in part of the neighbours' states, so their weight in the filled states and at the Fermi level can be too high.", "The f shell of La is empty in the free atom, so its count is mixed in from other states, and its weight in the filled states and at the Fermi level depends much on the projection.", "These states are calculated without spin–orbit coupling, which would split Ba 5p.", "The remaining notes are on the crystal's structure and ground state.", "r²SCAN can give a metal moments that are too large, or that the real one lacks, and can choose the wrong order."], "caution": "The crystal's structure or ground state is in some doubt; see the notes after the results.", "structure": {"cell": {"a": 8.68, "b": 10.184, "c": 7.107, "beta": 111.39}, "sites": [["Ba", "4e", 0, 0.1441, 0.25], ["La", "4e", 0, 0.5973, 0.25], ["B", "8f", 0.2466, 0.3814, 0.2698], ["O", "8f", 0.0952, 0.3853, 0.1147], ["O", "8f", 0.1691, 0.2338, 0.679], ["O", "8f", 0.1995, 0.0072, 0.6185]], "relaxed_in": "r²SCAN", "starting_structure": "a calculated one from the Alexandria database"}, "values": {"filled_shells": {"Ba 5p": {"electrons_per_atom": 5.9, "centre_eV": -10.29, "lower_mark_eV": -10.4, "upper_mark_eV": -9.5}, "La 5d": {"electrons_per_atom": 1.1, "centre_eV": -3.01, "lower_mark_eV": -5.3, "upper_mark_eV": -1.0}, "La 4f": {"electrons_per_atom": 0.2, "centre_eV": -1.92, "lower_mark_eV": -4.6, "upper_mark_eV": -0.6}, "B 2p": {"electrons_per_atom": 1.0, "centre_eV": -3.87, "lower_mark_eV": -4.7, "upper_mark_eV": -3.2}, "O 2p": {"electrons_per_atom": 4.9, "centre_eV": -2.32, "lower_mark_eV": -4.9, "upper_mark_eV": -0.7}}, "states_at_the_fermi_level_per_eV_per_atom": 0.33, "mean_states_per_eV_per_atom_in_ranges_from_the_fermi_level": {"−1.5 to 0 eV": 0.92, "−0.3 to 0 eV": 0.35, "0 to 0.3 eV": 0.22, "0 to 1.5 eV": 0.067}, "shares_at_the_fermi_level_percent": {"O 2p": 92, "La 5d": 2, "Ba 5d": 2, "La 4f": 1, "the rest": 2}, "states_at_the_fermi_level_per_eV_per_atom_of_its_element": {"Ba 5d": 0.063, "La 5d": 0.08, "La 4f": 0.042, "B 2p": 0.003, "O 2p": 0.51}}, "ground_state": {"method": "r²SCAN", "program": "our DFT code", "energy_above_hull_meV_per_atom": 89, "magnetic_order": "ferromagnetic", "kind_of_order_is_decided_in_this_method": false}, "notes_on_the_results": {"notes": ["Within 1.5 eV of the Fermi level the density of states, per eV and atom and averaged over about 0.1 eV, is highest (1.48) at −0.80 eV. It stays above half of that from −1.88 to −0.63 eV, which reaches beyond those 1.5 eV. Within 1.5 eV of the Fermi level it is lowest (0.000) at the upper end of that range.", "The remaining notes are on the crystal's structure and ground state.", "The magnetic order is undecided, since a rougher run with opposed spins, which are slight within the atomic spheres, ended near or below parallel spins and wasn't followed up.", "The crystal's carriers and moments are those of holes in its anions' p bands. A functional without exact exchange spreads such holes too far, and so can a hybrid on the same symmetric structure. A real crystal would probably trap them, on single anions or in bonds between two, and not be a magnetic metal."]}, "run_times": {"this_property": ["Our DFT code, r²SCAN single point with density of states, 2 runs (20 atoms, 6×6×6 k-mesh, 1,210-point k-mesh for the density of states, spin-polarised): 2.0 to 2.3 min each on 16 vCPUs (AMD EPYC).", "Of these, the runs added for the analysis of the shells (methods run: r²SCAN) used 37 vCPU-minutes.", "Of these, the runs added for the analysis of the Fermi level (methods run: r²SCAN) used 31 vCPU-minutes.", "A calculation may also rest on runs that weren't added for it."]}}